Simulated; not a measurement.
{"formula": "KAsF6", "space_group": "R-3m", "property": "point defect", "of": {"defect": "Fe on As's site"}, "method": {"name": "r²SCAN supercell at one k-point, searched from several starting structures in PBEsol, corrected for its size, and set against HSE06's band edges", "program": "VASP 6.6.1, with our DFT code for the band edges and the permittivity, and pydefect 0.10.1 for the correction", "known_error": "Twenty-nine levels of Ti to Cu, nearly all in tetrahedral semiconductors, were 0.2 eV from measured ones on average, but both in gaps of over 3.5 eV were 0.8 too high; formation energies were 0.5 eV off for Schottky and Frenkel pairs, nearly all in halides, and a like calculation of neutral oxygen vacancies was 0.8 eV off."}, "notes": ["Charges from +1 to −4 were calculated, in a supercell of 64 atoms whose images lie 9.8 Å apart. There, at one mean-value k-point, away from Γ, VASP relaxed 29 defect structures with PBEsol, and then, with r²SCAN, the best at each charge that the defect held. A relaxation stops, often at its first step in the second functional, once it is predicted to gain under 4 meV more in the first or 8 meV in the second, and that gain is counted. One that runs out of steps may have up to 50 meV left. The size correction (after Kumagai and Oba) uses a static permittivity of 4.6 to 5.3 by axis.", "Only the nearest neighbours are listed, so longer bonds may be left out.", "The remaining notes are on the crystal's structure and ground state.", "A measured crystal that otherwise matches it is reported with a distortion to a lower symmetry, which the calculated one lacks.", "The gap of a halide in r²SCAN is typically 25 to 35% too narrow, by our tests."], "caution": "Some of these results are doubtful; see the notes after them.", "structure": {"cell": {"a": 7.376, "c": 7.153}, "sites": [["K", "3a", 0, 0, 0], ["As", "3b", 0, 0, 0.5], ["F", "18h", 0.1104, 0.8896, 0.6424]], "relaxed_in": "r²SCAN", "starting_structure": "a calculated one from the Materials Project"}, "values": {"stable_charges": null, "transition_levels": null, "formation_energy_with_fermi_level_at_valence_band_top_eV": null, "formation_energy_with_fermi_level_in_mid_gap_eV": null}, "ground_state": {"method": "r²SCAN", "program": "our DFT code", "energy_above_hull_meV_per_atom": 0, "magnetic_order": "none"}, "notes_on_the_results": {"notes": ["The band edges are HSE06's, by our DFT code, 8.0 eV apart. Aligned by the mean electrostatic potential, HSE06's valence-band top lies 1.17 eV below r²SCAN's, and its conduction-band bottom 0.51 eV above r²SCAN's, whose gap is 6.28 eV with the supercell's settings. Unless it is said below, a deep level stays put while those edges move, so its depth changes by that edge's shift.", "The defect's levels aren't settled, since at a charge of +1 and −2 a run didn't finish or didn't settle.", "The study goes on without counting those runs of the defect, so none of the numbers below is settled. That leaves no calculated state at a charge of +1, though one there may be stable. It may lie far lower, so any formation energy below may be far too high, and any charge beyond those that were calculated is a guess. As the Fermi level rises through the gap, the defect's charge goes from 0 to −1, then −3, then −4. (0/−1) lies 4.39 eV above the valence-band top and 3.57 eV below the conduction-band bottom. (−1/−3) lies 6.75 eV above the valence-band top and 1.22 eV below the conduction-band bottom. It takes more than one electron at once (negative U), and there the charge −2 lies 0.58 eV higher. (−3/−4) lies 7.09 eV above the valence-band top and 0.87 eV below the conduction-band bottom.", "At a charge of −3, with four unpaired electrons and 73% of the atoms' spin on one Fe, it has 6 F at 1.92 to 1.95 Å, where As had 6 F at 1.74 Å. At a charge of −4, with five unpaired electrons and 87% of the atoms' spin on one Fe, it has 6 F at 1.90 to 1.96 Å, where As had 6 F at 1.74 Å. At a charge of −1, with four unpaired electrons and 87% of the atoms' spin on one Fe, it has 6 F at 1.78 to 1.89 Å, where As had 6 F at 1.74 Å. At a charge of 0, with three unpaired electrons and 86% of the atoms' spin on one Fe, it has 6 F at 1.76 Å, where As had 6 F at 1.74 Å.", "Formation energy, not settled: 0.45 eV with the Fermi level in mid-gap (0.45 eV at the valence-band top and −6.42 eV at the conduction-band bottom), under the conditions of growth that favour the defect most, with chemical potentials, counted from the elements at 0 K, of −7.21 eV for Fe and −9.20 eV for As, in equilibrium with F₂ gas at 1000 K and 1 bar and solid KFeF₄ from the Materials Project. Where the energy is below zero, the defect would form until it had moved the Fermi level.", "At a charge of −1 the defect can capture a hole from the valence-band top, which frees 4.39 eV. Its luminescence isn't settled, since its levels aren't, so these numbers are only for information. The atoms then move, by 2.4 amu^½ Å in mass-weighted distance, and give 1.48 eV to phonons, so the emission peaks at 2.91 eV. Of that relaxation, 0.64 eV is the correction for the cell's size, mostly for the ions' polarisation beyond it. The motion and its forces are only those within the cell. By the forces that set off that motion, the phonons' mean energy is 56 meV, and so the Huang–Rhys factor is 27. That makes the band 0.68 eV wide at half its height in the cold, and 0.76 eV at 300 K. The two states' parabolas cross 1.4 eV up, which is the classical barrier to capture without light. Any error in HSE06's gap passes into these energies.", "At a charge of +1, −2, −3 and −4 at least one starting structure didn't settle, or rearranged the whole cell, and is left out. Where Fe has a partly filled d or f shell, its levels are less sure, since r²SCAN misplaces such a shell. The spin isn't settled, since with two unpaired electrons the charge of −1 lies only about 0.06 eV higher than with four; and with three unpaired electrons the charge of −4 lies only about 0.05 eV higher than with five.", "Another form of this crystal is 2 meV per atom lower, so this one may be unstable to a distortion that this supercell can't hold."]}, "run_times": {"this_property": ["Our DFT code, r²SCAN single point (8 atoms, 100 k-points): 7 s on 4 vCPUs (AMD EPYC).", "Our DFT code, HSE06 single point (8 atoms, 54 k-points): 8 s on 16 vCPUs (AMD EPYC).", "Our DFT code, r²SCAN single point with band energies (8 atoms, 160 k-points, bands at 4 k-points): 10 s on 4 vCPUs (AMD EPYC).", "Our DFT code, r²SCAN DFPT Γ-point phonons, permittivity and Born charges with their ground state (8 atoms, 100 k-points, further k-points of its own for the field's response): 16 s on 16 vCPUs (AMD EPYC).", "pydefect, finite-size charge corrections, 24 runs: 2 to 4 s each on 4 vCPUs, summing to 55 s.", "Its runs, timed or not, include those on the perfect crystal, and any on an element, but not those behind its hull of competing phases."]}}